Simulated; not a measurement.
{"formula": "Cs3Np3SnS8", "space_group": "R-3m", "property": "Mössbauer parameters", "of": {"nucleus": "119Sn"}, "method": {"name": "r²SCAN+rVV10", "program": "dft", "known_error": "In our tests its isomer shifts missed 27 measured ones by 0.12 mm/s on average, and its splittings were typically a quarter off, and too large for tin(II)."}, "notes": ["The parameters are for atoms at rest. Velocities are for the γ ray of 23.87 keV. The splitting has the sign of eQVzz, for the excited level's tabulated quadrupole moment Q of −132 mb (Stone, IAEA, INDC(NDS)-0833, 2021).", "The hyperfine field rests on the calculated magnetic order, leaves out its orbital and dipolar parts, and isn't given as a value. At Sb in Pd₂MnSb it was 15% too large (Phys. Rev. C 13, OSTI 7362589).", "The isomer shift is against CaSnO₃ or SnO₂, from the density at the nucleus by a straight line that is fitted to the measured shifts of 27 sites. How well it ranks similar crystals hasn't been tested.", "Spin–orbit coupling is left out, which can move the gradients at and beside Np and Sn. In our tests it moved some heavy elements' by next to nothing, and Bi's in Bi₂Se₃ by over half.", "The gradients are those of the magnetic state, whose order, uneven filling of the orbitals or slight distortion can give a site a gradient or an asymmetry that the structure's symmetry forbids.", "The remaining notes are on the crystal's structure and ground state.", "A partly filled 5f shell has several states in r²SCAN, and a calculation can end in one that is up to 0.1 eV per atom above the lowest, with another gap and another ranking of the magnetic orders.", "The ground state's moments on neptunium are the spins alone, without the orbital moments that spin–orbit coupling brings. The real moments on neptunium, and their order, may be quite different, or they may vanish.", "r²SCAN puts the filled 5f levels of neptunium too high and the empty ones too low, which can close a gap.", "r²SCAN+rVV10 can give a metal moments that are too large, or that the real one lacks, and can choose the wrong order."], "caution": "Some of these results are doubtful; see the notes after them.", "structure": {"cell": {"a": 8.18, "c": 24.239}, "sites": [["Cs", "9d", 0.5, 0, 0.5], ["Np", "9e", 0.5, 0, 0], ["Sn", "3a", 0, 0, 0], ["S", "6c", 0, 0, 0.2724], ["S", "18h", 0.17, 0.83, 0.6078]], "relaxed_in": "r²SCAN+rVV10", "starting_structure": "a calculated one from the Alexandria database"}, "values": {"sites": {"Sn": {"isomer_shift_mm_per_s": 2.55, "quadrupole_splitting_mm_per_s": 0.02, "contact_hyperfine_field_T": null}}}, "ground_state": {"method": "r²SCAN+rVV10", "program": "dft", "energy_above_hull_meV_per_atom": 52, "magnetic_order": "antiferromagnetic", "kind_of_order_is_decided_in_this_method": false}, "notes_on_the_results": {"notes": ["At Sn, a coarser mesh of k-points changes the quadrupole splitting by 0.01 mm/s.", "So its gradient, in 10²¹ V/m², isn't given as a value: Vzz = −0.22 along c and η = 0.", "At Sn the calculation gives a contact hyperfine field of size 20.5 T.", "By Löwdin's projections, Sn's valence shell holds 1.53 s and 1.76 p electrons, of which the p orbital along the axis of Vzz holds 0.59 electrons, and the two across it 0.58 each on average. These counts move charge from anions to cations, so they compare only between sites with like neighbours, and to about 0.03 electron. In our tests an imbalance of under 0.2 electron followed the gradient poorly. In a few test crystals an s electron was worth about +3.6 mm/s of shift, and a p electron −0.4.", "The remaining notes are on the crystal's structure and ground state.", "The magnetic order is undecided, since the lowest states are too close to rank with confidence.", "Spin–orbit coupling takes the ground state's density of states at the Fermi level from 0.32 to 0.41 per eV per atom."]}, "run_times": {"this_property": ["r²SCAN+rVV10 single point with electric field gradients, 2 runs (30 atoms, spin-polarised): 2.9 min (196 k-points) and 6.5 min (50 k-points) on 16 vCPUs.", "r²SCAN+rVV10 single point (30 atoms, 100 k-points, spin-polarised): 4.2 min on 16 vCPUs (Intel Xeon).", "Together these used 3.6 vCPU-hours."]}}